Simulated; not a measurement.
{"formula": "Ni2ZrSn", "space_group": "Fm-3m", "property": "band gap", "method": {"name": "HSE06, without phonons or spin–orbit coupling", "program": "dft", "known_error": "In our tests HSE06 closed several narrow gaps, of up to 0.3 eV, and an optical one of 0.75 eV. A zero can also be false where the real crystal has a lower symmetry."}, "notes": ["The remaining notes are on the crystal's structure and ground state.", "A real form can lie above another if it is made at high pressure or temperature. DFT can also misrank two forms, as r²SCAN puts rutile above anatase, and hcp Co above bcc."], "structure": {"cell": {"a": 6.264}, "sites": [["Ni", "8c", 0.25, 0.25, 0.25], ["Zr", "4a", 0, 0, 0], ["Sn", "4b", 0.5, 0.5, 0.5]], "relaxed_in": "r²SCAN", "starting_structure": "a measured one from the Crystallography Open Database"}, "values": {"band_gap_eV": 0.0, "band_gap_with_spin_orbit_eV": null}, "measured": ["Measured: band gap 0 eV (Heusler, a metal, no gap)."], "ground_state": {"method": "r²SCAN", "program": "dft", "energy_above_hull_meV_per_atom": 76, "band_gap_eV": 0.0, "band_gap_with_spin_orbit_eV": 0.0, "magnetic_order": "none"}, "notes_on_the_results": {"notes": ["HSE06 with spin–orbit coupling wasn't run, since so plain a metal would have no gap with it either.", "The remaining notes are on the crystal's structure and ground state.", "Another structure of this formula, one from Alexandria in space group P6_3/mmc, lies 31 meV per atom below the crystal."]}, "run_times": {"this_property": ["HSE06 single point with band energies (4 atoms, 6×6×6 k-mesh, bands at 2 k-points): 63 s on 16 vCPUs (AMD EPYC)."]}}